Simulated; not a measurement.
{"formula": "SrPtAl11", "space_group": "C2/m", "property": "orbital make-up of the electronic states", "method": {"name": "r²SCAN, with Löwdin's projections of the states", "program": "our DFT code", "known_error": "In our tests on 61 crystals, our DFT code and VASP agreed within 0.05 eV on a centre and 1 point on a share nine times in ten, but another choice of orbitals often changes a share by 10 to 60% of itself, and typically moves a centre by 0.1 eV, or by 0.3 for an early metal's d and 0.7 for a metal's p."}, "notes": ["Our DFT code projects the states on free atoms' orbitals, made orthogonal by Löwdin's method, and our own script averages over energy, so counts and shares are approximate.", "A shell's centre is the mean energy of the middle 80% of its filled states, over all its element's atoms, and its marks are the means around their 10% and 90% points. Its count includes its share of the bonds, so a formally empty shell has one too.", "Energies are from the Fermi level, and states are counted down to −12 eV, or −17 for Al 3p. A shell may have gaps between its marks, so its centre is a mean and needn't be a level. Weight in a distant band can pull a mark far out, and the centre too.", "Densities of states are of both spins, and are converged to about 5%, except beside narrow peaks and in dips. Those at the Fermi level are averaged over about 0.1 eV, so beside a steep edge they take in its tail.", "The rest of the states lies in shells that aren't named, such as most elements' outer s, or in no orbital, as between the atoms. Most metals' empty p shells aren't projected on, so their neighbours' counts and shares take in part of that weight.", "The empty d shell of Sr is projected on for the shares, and not for the counts.", "The d shell of Sr is wide enough to take in part of the neighbours' states, so its weight at the Fermi level can be too high.", "These states are calculated without spin–orbit coupling, which would split Pt 5d."], "values": {"filled_shells": {"Pt 5d": {"electrons_per_atom": 9.0, "centre_eV": -4.83, "lower_mark_eV": -6.4, "upper_mark_eV": -2.6}, "Al 3p": {"electrons_per_atom": 2.2, "centre_eV": -4.27, "lower_mark_eV": -8.7, "upper_mark_eV": -0.9}}, "states_at_the_fermi_level_per_eV_per_atom": 0.34, "mean_states_per_eV_per_atom_in_ranges_from_the_fermi_level": {"−1.5 to 0 eV": 0.33, "−0.3 to 0 eV": 0.34, "0 to 0.3 eV": 0.37, "0 to 1.5 eV": 0.41}, "shares_at_the_fermi_level_percent": {"Al 3p": 56, "Sr 4d": 7, "Pt 5d": 5, "the rest": 33}, "states_at_the_fermi_level_per_eV_per_atom_of_its_element": {"Sr 4d": 0.3, "Pt 5d": 0.21, "Al 3p": 0.23}}, "structure": {"cell": {"a": 5.208, "b": 12.859, "c": 7.242, "beta": 109.73}, "sites": [["Sr", "2a", 0, 0, 0], ["Pt", "2d", 0, 0.5, 0.5], ["Al", "2c", 0, 0, 0.5], ["Al", "4e", 0.25, 0.25, 0], ["Al", "8j", 0.1116, 0.3883, 0.2324], ["Al", "8j", 0.172, 0.1775, 0.3569]], "relaxed_in": "r²SCAN", "starting_structure": "a calculated one from the Alexandria database"}, "ground_state": {"method": "r²SCAN", "program": "our DFT code", "energy_above_hull_meV_per_atom": 78, "magnetic_order": "none"}, "notes_on_the_results": {"notes": ["Within 1.5 eV of the Fermi level the density of states, per eV and atom and averaged over about 0.1 eV, is highest (0.45) at +1.30 eV. Within 1.5 eV of the Fermi level it is lowest (0.28) at −1.20 eV."]}, "run_times": {"this_property": ["Our DFT code, r²SCAN single point with density of states, 2 runs (13 atoms, 320 k-points, 1,960-point k-mesh for the density of states): 35 to 41 s each on 16 vCPUs (AMD EPYC).", "Of these, the runs added for the analysis of the shells (methods run: r²SCAN) used 9.3 vCPU-minutes.", "Of these, the runs added for the analysis of the Fermi level (methods run: r²SCAN) used 11 vCPU-minutes.", "A calculation may also rest on runs that weren't added for it."]}}